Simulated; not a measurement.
{"formula": "FeIr5Al6", "space_group": "Cmmm", "property": "optical response and colour of a metal", "method": {"name": "r²SCAN", "program": "dft", "known_error": "In our tests on 21 metals, its reflectance near 633 nm missed the measured one by 4 percentage points in the median, but by 19 to 28 in copper, TiN and AuAl₂, and in an earlier test by 38 in VN."}, "notes": ["The spectrum is that of independent particles, without local fields or spin–orbit coupling. The free electrons' damping isn't calculated, but taken as 0.1 eV. The transitions between bands are smeared by 0.1 eV, and their lifetimes, which would smooth peaks and dips, are left out.", "A reflectance is a flat surface's at normal incidence, and the colour is that of its mirror reflection in daylight. They and ε are means over polarisations. The film is free-standing and has that mean ε, and the sunlight is AM1.5G. The sphere is far smaller than the wavelength, and a value for a range is a mean over photon energy.", "The lowest plasmon is taken as the first energy at which ε₁ rises through zero with an ε₂ under 2, or under 5 if that zero is sharp. The strongest peak of energy loss can lie far higher. Over 8 eV ε₁ often grazes zero, so the plasmon can be many eV wide, and another zero could have counted. Its energy hasn't been tested against measurement."], "values": {"unscreened_plasma_energy_of_free_electrons_eV": 4.99, "least_unscreened_plasma_energy_over_polarisations_eV": 4.93, "polarisation_of_plasmon_and_onset": "none, as they are those of the mean ε", "lowest_plasmon_eV": 23.97, "interband_onset_eV": null, "reflectance_percent": {"450 nm": 40, "550 nm": 43, "633 nm": 45, "650 nm": 45}, "permittivity_at_633_nm": {"ε1": 3.6, "ε2": 15}, "interband_ε2": {"0.5 eV": 21, "0.75 eV": 13, "1 eV": 10, "1.25 eV": 14, "1.5 eV": 16, "2 eV": 14, "3 eV": 12, "5 eV": 7.8}, "colour_CIELAB": {"L*": 71, "a*": 1, "b*": 3, "C*": 3}, "sunlight_absorbed_by_an_opaque_piece_percent": 50, "daylight_through_a_10_nm_film_percent": 33, "width_of_hyperbolic_range_eV": 0.0, "absorption_of_a_small_sphere_in_water_um2_per_um3": {"400 to 700 nm": 15, "700 to 1350 nm": 8.0}, "mean_interband_ε2_from_800_to_2500_nm": 14}, "structure": {"cell": {"a": 4.198, "b": 12.598, "c": 5.936}, "sites": [["Fe", "2a", 0, 0, 0], ["Ir", "2d", 0, 0, 0.5], ["Ir", "4i", 0, 0.3335, 0], ["Ir", "4j", 0, 0.3322, 0.5], ["Al", "4l", 0, 0.5, 0.2411], ["Al", "8n", 0, 0.1626, 0.2447]], "relaxed_in": "r²SCAN", "starting_structure": "a calculated one from the Alexandria database"}, "ground_state": {"method": "r²SCAN", "program": "dft", "energy_above_hull_meV_per_atom": 0, "magnetic_order": "none"}, "notes_on_the_results": {"notes": ["The free electrons' plasma energy is 4.99 eV (5.0 along a, 5.0 along b and 4.9 along c). The mean ε₁ first rises through zero at 1.12 eV, but with an ε₂ of 13 that is too damped to count as a plasmon. The lowest zero that is sharp, or has little loss, is the plasmon at 23.97 eV.", "Up to 8 eV, the mean ε₂ of the transitions between bands has local peaks of 16 at 1.5 eV and 10 at 7.4 eV. It is already over 1 at 0.3 eV, the lowest energy that is looked at, so no onset is given. A clear window, in which it stays under 1 just above the plasmon, is looked for only where the plasmon lies under 5 eV.", "Between 0.5 and 5 eV, a small sphere of it in water absorbs with its most prominent peak at 1.07 eV, where its cross-section for each volume is 8.8 μm² per μm³ and ε is −2.8 + 13i for the polarisation that absorbs most. By 5 eV that cross-section has risen further, to 51. The sphere's plasmon needs ε₁ near −3.5 and a small ε₂."]}, "run_times": {"this_property": ["r²SCAN single point with independent-particle optics (12 atoms, 384 k-points, 140 bands, k·p interpolation between the k-points): 2.3 min on 4 vCPUs (AMD EPYC)."]}}